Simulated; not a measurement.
{"formula": "ScTiAs2", "space_group": "R-3m", "property": "magnetic ordering temperature, exchange couplings and magnons", "method": {"name": "r²SCAN linear response, with a classical Monte Carlo", "program": "The DFT code and UppASD 6.0.2"}, "notes": ["The spins are turned slightly, with all the electrons free to relax, and the energy is mapped on E = −Σ J e·e over pairs of unit vectors, so a positive J favours parallel spins.", "The model leaves out anisotropy, which can hold a collinear order against a small gain.", "The Curie–Weiss temperature is much rougher than an ordering temperature, and can have the wrong sign where couplings compete.", "A coupling's neighbours are the number of such pairs that an atom of its first site has, on average."], "caution": "Some of these results are doubtful; see the notes after them.", "structure": {"cell": {"a": 3.748, "c": 18.531}, "sites": [["Sc", "3a", 0, 0, 0], ["Ti", "3b", 0, 0, 0.5], ["As", "6c", 0, 0, 0.2458]], "relaxed_in": "r²SCAN", "starting_structure": "a calculated one from the Alexandria database"}, "values": {"curie_temperature_K": null, "mean_field_temperature_K": 119, "curie_weiss_temperature_K": 118, "model_keeps_the_order": false, "magnon_bandwidth_meV": null, "mean_spins_with_what_they_induce_μB": {"Ti": 0.47}, "chief_couplings": [{"pair": "Ti–Ti", "distance_Å": 3.75, "neighbours": 6, "J_meV": 3.27}, {"pair": "Ti–Ti", "distance_Å": 6.49, "neighbours": 6, "J_meV": 1.13}, {"pair": "Ti–Ti", "distance_Å": 6.55, "neighbours": 6, "J_meV": 0.34}, {"pair": "Ti–Ti", "distance_Å": 7.5, "neighbours": 6, "J_meV": -0.35}, {"pair": "Ti–Ti", "distance_Å": 7.54, "neighbours": 6, "J_meV": -0.23}, {"pair": "Ti–Ti", "distance_Å": 9.92, "neighbours": 12, "J_meV": 0.37}, {"pair": "Ti–Ti", "distance_Å": 10.63, "neighbours": 6, "J_meV": 0.44}]}, "ground_state": {"method": "r²SCAN", "program": "dft", "energy_above_hull_meV_per_atom": 51, "magnetic_order": "ferromagnetic", "kind_of_order_is_decided_in_this_method": false}, "notes_on_the_results": {"notes": ["In this calculation it is a metal.", "All of one atom's couplings add up to: Ti +30.5 meV. The model fades them out between 12 and 24 Å, and each sum is of the faded ones, though the chief couplings are given whole.", "Cooled in UppASD, the model ends in a spiral with a period of about 49 Å, 0.11 meV per spin below this order. That gain is 0.7% of the cooled state's energy. In that state the Ti–Ti pairs at 10.63 Å that are parallel in this order have a mean cosine of +0.71, and the Ti–Ti pairs at 16.42 Å that are parallel in this order have a mean cosine of 0.00.", "In a classical Monte Carlo (UppASD) the cooled state orders at 93 K, against 119 K in mean field. Since that state isn't the collinear order that was calculated, only the mean-field figure, which is nearly the same for both, is given as a value. Moments this small change their size as they turn, which the model leaves out, so the temperatures may be wrong by a factor of two or more.", "The response is on a k-mesh of 1,323 points, with a smearing of 0.1 eV.", "A metal's distant couplings converge slowly. In our test on 142 metals of up to 16 atoms, by the force theorem, a k-mesh 1.5 times as fine, with the couplings faded out by 36 Å, changed the mean-field temperature by a median 1%. It changed those stiffnesses and magnon speeds that we would give as values by a median 3%, and one in ten by over 14%, and it reversed the order's stability against small turns in 9 of the metals.", "The remaining notes are on the crystal's structure and ground state.", "The magnetic order is undecided, since the lowest states are too close to rank with confidence. DFT often gives a metal weak moments that the real one lacks, so this one's may not be real."]}, "run_times": {"this_property": ["r²SCAN single point (4 atoms, 196 k-points, spin-polarised, light settings): 5 s on 4 vCPUs (AMD EPYC).", "r²SCAN single point with exchange couplings (4 atoms, 1,323 k-points, spin-polarised): 4.1 min on 4 vCPUs (Intel Xeon).", "UppASD, classical Heisenberg Monte Carlo temperature scan with the model's ground state (1 spin and 379 couplings per cell, supercells of some thousands of spins): 11 min on 2 vCPUs (AMD EPYC).", "Together these used 39 vCPU-minutes."]}}